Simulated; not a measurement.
{"material": "Pnma CaZrO₃(010) on Fm-3m Ag(100)", "what": "A dielectric film's permittivity, and the inverse capacitance of its ideal interface, calculated in r²SCAN+rVV10", "check_against_measurements": "The interface capacitance from this method failed its check against measurements, so it is only an ideal, abrupt interface's and shouldn't be taken for a real device's. On six measured capacitors it did worse than guessing, being about 60 m²/F too low for two of amorphous Al₂O₃, for which sapphire stood in, and from 7 too low to 9 too high for the others. The permittivities were far better than guessing, but also missed the bars that were set beforehand: the static one through a few crystals with soft modes, and the electronic one narrowly.", "cell": {"method": "Both lattices are from r²SCAN+rVV10 in VASP, and the electrode is strained to fit the film. This is the pair's smallest fit, whose faces needn't be those that would grow. The learned potential PET-MAD, with D3's dispersion, relaxed 32 placings and chose the endings and how the two lie. r²SCAN+rVV10 in our DFT code then relaxed the stack to 0.01 eV/Å, within any symmetry that it nearly had, and with the electrode's last 3 Å held where that potential left it. The DFT runs have no spin. It wasn't searched for unstable modes, and nothing tests whether the two would react.", "film": {"bulk_lattice_lengths_A": [5.766, 7.999, 5.572], "atoms": 70, "thickness_between_outer_atoms_A": 26.2, "plane_at_the_interface_before_relaxing": "2 Zr and 2 O"}, "electrode": {"bulk_lattice_lengths_A": [4.083, 4.083, 4.083], "atoms": 20, "thickness_between_outer_atoms_A": 8.3, "plane_at_the_interface_before_relaxing": "4 Ag", "strain_in_the_plane": "−0.1% and −3.5%"}, "shortest_distance_across": "2.34 Å, from the electrode's Ag to the film's O"}, "definitions": "The permittivity is along the film's normal. For a film of thickness t, 1/C per area is t/(ε ε₀) plus this one interface's inverse capacitance, and a capacitor's other interface adds its own. t counts from where the film would begin if all its atoms had the density of its middle, and each Å by which that plane is moved into the film adds 11.29/ε m²/F. A negative value only means that the film acts thinner than t. The added oxide thickness is the same quantity in Å of SiO₂. The electrode's imperfect screening is included. A small part of that, the Fermi level's rise within its bands, was worked out from its levels outside the program. Here t counts from 1.40 Å above the electrode's highest atom. Our DFT code's own output counts t from the input's dielectric_boundary, midway between the two sides, and lacks that small part, so it prints another value.", "with_relaxed_ions": {"method": "r²SCAN+rVV10, on 5×5 k-points with 0.15 eV of Gaussian smearing. A charged sheet over the film draws in 3×10¹² electrons per cm², and the values come from a straight line through the potential's change in the film. The ions relax in its field, at 0 K, with the film free along its normal and in shear but clamped in its plane. Constant forces cancel those that the first relaxation left.", "program": "Our DFT code (PAW, 500 eV)", "known_error": "The permittivity was a median of 4% from measurements at room temperature, on 39 crystals, but four of the five measured above 30 came out 18 to 110% too high. The inverse capacitance failed its check, and in trials on about 40 stacks a thicker film, a tighter relaxation or an electrode's finer k-mesh moved it by up to 0.8 m²/F, but for one that then fell into another structure.", "warnings": ["Some of these results are doubtful; see the notes after them."], "errors_from_the_lines_bend_and_any_leak_alone": {"permittivity": 0.5, "inverse_capacitance_m2_per_F": 0.04}, "static_permittivity": 46.8, "inverse_interface_capacitance_m2_per_F": 0.7, "added_oxide_thickness_A": 0.2, "notes_on_the_results": {"warnings": ["The gate stack's results may be inaccurate because the permittivity varies by 1.0% near the middle of the film. Use a thicker film of one material.", "So high a permittivity rests on a soft mode, and is very sensitive to the lattice and the temperature."]}}, "with_frozen_ions": {"method": "r²SCAN+rVV10, on 5×5 k-points with 0.15 eV of Gaussian smearing. A charged sheet over the film draws in 3×10¹² electrons per cm², and the values come from a straight line through the potential's change in the film. The ions are frozen.", "program": "Our DFT code (PAW, 500 eV)", "known_error": "The permittivity was 5% too high on average, against 36 measured crystals. This inverse capacitance wasn't compared with measurements. A k-mesh twice as fine moved it by up to 0.3 m²/F on ten electrodes. VASP repeated it within 0.5 on five of the six stacks that had a value in both codes.", "errors_from_the_lines_bend_and_any_leak_alone": {"permittivity": 0.005, "inverse_capacitance_m2_per_F": 0.05}, "electronic_permittivity": 4.23, "inverse_interface_capacitance_m2_per_F": -0.2, "added_oxide_thickness_A": -0.1}, "bulk_crystal": {"method": "The dielectric response of the film's bulk crystal in r²SCAN+rVV10, along the film's normal, at 0 K and in a fixed cell", "program": "our DFT code", "known_error": "Against measurements, the electronic value was 5% too high on average (41 crystals). The static one was a median of 5% off (43), but up to 60% too high where a mode is soft, and over three times too high in rutile.", "warnings": ["Some of these results are doubtful; see the notes after them."], "pressure_at_this_lattice_GPa": -0.7, "static_permittivity": 49.4, "electronic_permittivity": 4.23, "notes_on_the_results": {"warnings": ["The static dielectric tensor may be off by 0.2% because a polar mode is soft. Rerun with .accuracy('high') and without any SCF tolerance, then compare the two tensors."]}}, "structure": {"about": "As relaxed above. The first 70 atoms are the film's.", "cell_in_the_plane_A": [[5.572, 0.0], [0.0, 5.766]], "symbols": "Ca Ca O O O O Zr Zr O O Ca Ca O O O O Zr Zr O O Ca Ca O O O O Zr Zr O O Ca Ca O O O O Zr Zr O O Ca Ca O O O O Zr Zr O O Ca Ca O O O O Zr Zr O O Ca Ca O O O O Zr Zr O O Ag Ag Ag Ag Ag Ag Ag Ag Ag Ag Ag Ag Ag Ag Ag Ag Ag Ag Ag Ag", "positions_A": "2.92 0.34 42.65; 5.44 3.22 42.65; 3.33 2.57 42.82; 5.03 5.45 42.82; 1.05 1.75 41.32; 1.74 4.63 41.32; 0.02 0.00 40.89; 2.77 2.88 40.89; 4.53 3.94 40.46; 3.83 1.06 40.46; 2.85 5.45 38.84; 5.51 2.56 38.84; 2.19 3.11 38.86; 0.60 0.23 38.86; 3.89 1.14 37.33; 4.48 4.02 37.33; 2.79 2.87 36.87; 0.00 -0.02 36.87; 1.69 4.60 36.41; 1.10 1.72 36.41; 2.71 0.28 34.87; 0.08 3.17 34.87; 3.40 2.62 34.87; 4.97 5.51 34.87; 1.10 1.71 33.33; 1.69 4.60 33.33; 0.00 -0.02 32.87; 2.79 2.87 32.87; 4.48 4.02 32.41; 3.89 1.14 32.41; 2.86 5.45 30.88; 5.50 2.57 30.88; 2.18 3.11 30.88; 0.61 0.23 30.88; 3.89 1.14 29.34; 4.48 4.02 29.34; 2.79 2.87 28.88; 0.00 -0.02 28.88; 1.69 4.60 28.43; 1.10 1.71 28.43; 2.71 0.28 26.89; 0.08 3.17 26.89; 3.40 2.62 26.89; 4.97 5.51 26.89; 1.11 1.71 25.36; 1.69 4.59 25.36; 0.00 -0.02 24.89; 2.79 2.87 24.89; 4.47 4.02 24.43; 3.89 1.14 24.43; 2.88 5.45 22.89; 5.49 2.56 22.89; 2.17 3.11 22.90; 0.62 0.23 22.90; 3.91 1.16 21.37; 4.46 4.04 21.37; 2.77 2.86 20.92; 0.02 5.74 20.92; 1.69 4.60 20.44; 1.10 1.72 20.44; 2.70 0.24 18.83; 0.09 3.13 18.83; 3.38 2.64 18.90; 4.98 5.52 18.90; 1.20 1.57 17.41; 1.59 4.45 17.41; 5.53 5.76 16.97; 2.83 2.87 16.97; 4.50 3.97 16.63; 3.87 1.09 16.63; 1.40 4.19 6.00; 2.79 2.75 8.06; 1.39 4.19 10.16; 2.80 2.75 12.26; 1.42 4.21 14.29; 4.18 4.19 6.00; 0.00 2.75 8.06; 4.18 4.19 10.15; 0.00 2.74 12.23; 4.21 4.16 14.31; 1.40 1.31 6.00; 2.79 5.63 8.06; 1.40 1.30 10.16; 2.80 5.63 12.23; 1.37 1.33 14.29; 4.18 1.31 6.00; 0.00 5.63 8.06; 4.18 1.30 10.15; 5.57 5.63 12.26; 4.15 1.28 14.31"}, "run_times": ["structure search with the learned potential PET-MAD and D3 (90 atoms): 231 s on 16 vCPUs (AMD EPYC).", "r²SCAN+rVV10 relaxation of the stack in our DFT code (90 atoms): 287 s on 16 vCPUs (AMD EPYC).", "r²SCAN+rVV10 gating of the stack with frozen ions in our DFT code (90 atoms): 431 s on 16 vCPUs (AMD EPYC).", "r²SCAN+rVV10 gating of the stack with relaxed ions in our DFT code (90 atoms): 1,396 s on 32 vCPUs (AMD EPYC).", "r²SCAN+rVV10 dielectric response of the bulk crystal in our DFT code (20 atoms): 109 s on 16 vCPUs (AMD EPYC)."]}